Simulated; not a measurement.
{"formula": "KGdMo2O8", "space_group": "P-1", "property": "shifts of the vibrations at Γ with pressure", "method": {"name": "harmonic modes at Γ, from force constants by displacements in r²SCAN, in cells with 2% less and more volume, with the shape and atoms relaxed, in the same magnetic order", "program": "The DFT code, with our own scripts for the modes and their slopes", "known_error": "We haven't tested a magnet's slopes against measurement, but in 14 insulators without moments, half of 62 measured slopes, all under 10 cm⁻¹ per GPa, were met within 0.4."}, "notes": ["A Grüneisen parameter is −d ln ν/d ln V, and a slope is that times the frequency over the bulk modulus, both at zero pressure and 0 K.", "In our tests, two codes' Grüneisen parameters differed by up to 0.15 for lines above 170 cm⁻¹, and mostly by up to 0.4 for those from 90 to 150, and none under 90 was compared. For a line near 90 cm⁻¹ that pressure softens fast, they were −5.9 and −4.4.", "Polar modes are taken at their transverse frequencies.", "The cell's angles change too, so the axes' changes needn't add up to the volume's.", "The remaining notes are on the crystal's structure and ground state.", "In a wide-gap oxide of Ti, V, Nb, Ta, Mo or W, the gap in r²SCAN is typically 0 to 15% below the measured edge of absorption, by our tests.", "r²SCAN can choose the wrong magnetic order, or give one to a crystal that really has none."], "caution": "The crystal's structure or ground state is in some doubt; see the notes after the results.", "values": {"highest_mode_slope_cm-1_per_GPa": 1.4, "highest_mode_gruneisen_parameter": 0.07, "least_gruneisen_parameter_of_modes_from_50_cm-1": -0.01, "modes": [{"frequency_cm-1": 56, "symmetry": "Au", "allowed_in": "infrared", "gruneisen_parameter": 0.1, "slope_cm-1_per_GPa": 0.1, "kinetic_energy_and_motion": "Mo 41%, O 37%"}, {"frequency_cm-1": 68, "symmetry": "Ag", "allowed_in": "Raman", "gruneisen_parameter": 0.4, "slope_cm-1_per_GPa": 0.5, "kinetic_energy_and_motion": "Mo 49%, O 36%; shifts MoO₄ groups"}, {"frequency_cm-1": 83, "symmetry": "Ag", "allowed_in": "Raman", "gruneisen_parameter": 1.6, "slope_cm-1_per_GPa": 2.5, "kinetic_energy_and_motion": "Mo 53%, O 26%, Gd 20%; shifts MoO₄ groups"}, {"frequency_cm-1": 98, "symmetry": "Ag", "allowed_in": "Raman", "gruneisen_parameter": 3.7, "slope_cm-1_per_GPa": 7.1, "kinetic_energy_and_motion": "K 46%, O 20%, Gd 19%"}, {"frequency_cm-1": 98, "symmetry": "Au", "allowed_in": "infrared", "gruneisen_parameter": 2.4, "slope_cm-1_per_GPa": 4.6, "kinetic_energy_and_motion": "K 55%, Gd 20%, Mo 15%"}, {"frequency_cm-1": 105, "symmetry": "Ag", "allowed_in": "Raman", "gruneisen_parameter": 1.1, "slope_cm-1_per_GPa": 2.3, "kinetic_energy_and_motion": "Gd 51%, Mo 30%, O 17%"}, {"frequency_cm-1": 106, "symmetry": "Ag", "allowed_in": "Raman", "gruneisen_parameter": 1.4, "slope_cm-1_per_GPa": 2.9, "kinetic_energy_and_motion": "Gd 39%, K 34%, O 16%"}, {"frequency_cm-1": 112, "symmetry": "Ag", "allowed_in": "Raman", "gruneisen_parameter": 1.1, "slope_cm-1_per_GPa": 2.4, "kinetic_energy_and_motion": "Mo 41%, O 31%, Gd 23%"}, {"frequency_cm-1": 115, "symmetry": "Au", "allowed_in": "infrared", "gruneisen_parameter": 2.2, "slope_cm-1_per_GPa": 5.1, "kinetic_energy_and_motion": "K 30%, Mo 28%, Gd 26%"}, {"frequency_cm-1": 123, "symmetry": "Au", "allowed_in": "infrared", "gruneisen_parameter": 1.1, "slope_cm-1_per_GPa": 2.8, "kinetic_energy_and_motion": "O 81%; turns MoO₄ groups"}, {"frequency_cm-1": 129, "symmetry": "Au", "allowed_in": "infrared", "gruneisen_parameter": 1.5, "slope_cm-1_per_GPa": 3.8, "kinetic_energy_and_motion": "O 43%, Mo 31%; shifts MoO₄ groups"}, {"frequency_cm-1": 131, "symmetry": "Ag", "allowed_in": "Raman", "gruneisen_parameter": 3.4, "slope_cm-1_per_GPa": 8.7, "kinetic_energy_and_motion": "K 65%, Gd 16%"}, {"frequency_cm-1": 133, "symmetry": "Ag", "allowed_in": "Raman", "gruneisen_parameter": 1.5, "slope_cm-1_per_GPa": 4.0, "kinetic_energy_and_motion": "O 45%, Gd 29%"}, {"frequency_cm-1": 135, "symmetry": "Au", "allowed_in": "infrared", "gruneisen_parameter": 1.9, "slope_cm-1_per_GPa": 5.1, "kinetic_energy_and_motion": "Mo 37%, O 28%, Gd 22%"}, {"frequency_cm-1": 141, "symmetry": "Ag", "allowed_in": "Raman", "gruneisen_parameter": 1.6, "slope_cm-1_per_GPa": 4.6, "kinetic_energy_and_motion": "O 38%, Mo 31%, Gd 31%"}, {"frequency_cm-1": 143, "symmetry": "Ag", "allowed_in": "Raman", "gruneisen_parameter": 1.3, "slope_cm-1_per_GPa": 3.7, "kinetic_energy_and_motion": "Mo 52%, O 39%; shifts MoO₄ groups"}, {"frequency_cm-1": 146, "symmetry": "Au", "allowed_in": "infrared", "gruneisen_parameter": 1.9, "slope_cm-1_per_GPa": 5.5, "kinetic_energy_and_motion": "Gd 34%, O 27%, Mo 24%"}, {"frequency_cm-1": 148, "symmetry": "Ag", "allowed_in": "Raman", "gruneisen_parameter": 1.9, "slope_cm-1_per_GPa": 5.7, "kinetic_energy_and_motion": "Mo 36%, Gd 29%, O 28%"}, {"frequency_cm-1": 153, "symmetry": "Au", "allowed_in": "infrared", "gruneisen_parameter": 1.4, "slope_cm-1_per_GPa": 4.3, "kinetic_energy_and_motion": "O 51%, Mo 25%"}, {"frequency_cm-1": 156, "symmetry": "Au", "allowed_in": "infrared", "gruneisen_parameter": 2.3, "slope_cm-1_per_GPa": 7.1, "kinetic_energy_and_motion": "K 50%, O 27%"}, {"frequency_cm-1": 161, "symmetry": "Ag", "allowed_in": "Raman", "gruneisen_parameter": 1.8, "slope_cm-1_per_GPa": 5.6, "kinetic_energy_and_motion": "O 33%, Mo 32%, Gd 25%"}, {"frequency_cm-1": 163, "symmetry": "Au", "allowed_in": "infrared", "gruneisen_parameter": 1.6, "slope_cm-1_per_GPa": 5.3, "kinetic_energy_and_motion": "K 40%, O 23%, Mo 23%"}, {"frequency_cm-1": 165, "symmetry": "Au", "allowed_in": "infrared", "gruneisen_parameter": 0.9, "slope_cm-1_per_GPa": 2.9, "kinetic_energy_and_motion": "O 37%, Mo 23%, Gd 22%"}, {"frequency_cm-1": 171, "symmetry": "Ag", "allowed_in": "Raman", "gruneisen_parameter": 1.13, "slope_cm-1_per_GPa": 3.8, "kinetic_energy_and_motion": "K 44%, O 42%"}, {"frequency_cm-1": 186, "symmetry": "Ag", "allowed_in": "Raman", "gruneisen_parameter": 1.69, "slope_cm-1_per_GPa": 6.2, "kinetic_energy_and_motion": "O 42%, K 39%, Mo 16%"}, {"frequency_cm-1": 188, "symmetry": "Au", "allowed_in": "infrared", "gruneisen_parameter": 1.2, "slope_cm-1_per_GPa": 4.5, "kinetic_energy_and_motion": "O 82%; turns MoO₄ groups"}, {"frequency_cm-1": 205, "symmetry": "Ag", "allowed_in": "Raman", "gruneisen_parameter": 0.51, "slope_cm-1_per_GPa": 2.1, "kinetic_energy_and_motion": "O 79%; turns MoO₄ groups"}, {"frequency_cm-1": 206, "symmetry": "Au", "allowed_in": "infrared", "gruneisen_parameter": 0.82, "slope_cm-1_per_GPa": 3.3, "kinetic_energy_and_motion": "O 77%; turns MoO₄ groups"}, {"frequency_cm-1": 221, "symmetry": "Ag", "allowed_in": "Raman", "gruneisen_parameter": 1.14, "slope_cm-1_per_GPa": 5.0, "kinetic_energy_and_motion": "O 96%; turns MoO₄ groups"}, {"frequency_cm-1": 244, "symmetry": "Ag", "allowed_in": "Raman", "gruneisen_parameter": 1.1, "slope_cm-1_per_GPa": 5.3, "kinetic_energy_and_motion": "O 91%; turns MoO₄ groups"}, {"frequency_cm-1": 251, "symmetry": "Au", "allowed_in": "infrared", "gruneisen_parameter": 0.57, "slope_cm-1_per_GPa": 2.9, "kinetic_energy_and_motion": "O 93%; turns MoO₄ groups"}, {"frequency_cm-1": 255, "symmetry": "Au", "allowed_in": "infrared", "gruneisen_parameter": 0.61, "slope_cm-1_per_GPa": 3.1, "kinetic_energy_and_motion": "O 88%"}, {"frequency_cm-1": 259, "symmetry": "Ag", "allowed_in": "Raman", "gruneisen_parameter": 1.5, "slope_cm-1_per_GPa": 7.7, "kinetic_energy_and_motion": "O 87%; turns MoO₄ groups"}, {"frequency_cm-1": 278, "symmetry": "Au", "allowed_in": "infrared", "gruneisen_parameter": 0.56, "slope_cm-1_per_GPa": 3.1, "kinetic_energy_and_motion": "O 92%; turns MoO₄ groups"}, {"frequency_cm-1": 280, "symmetry": "Ag", "allowed_in": "Raman", "gruneisen_parameter": 0.51, "slope_cm-1_per_GPa": 2.9, "kinetic_energy_and_motion": "O 87%; bends MoO₄ groups"}, {"frequency_cm-1": 296, "symmetry": "Au", "allowed_in": "infrared", "gruneisen_parameter": 0.54, "slope_cm-1_per_GPa": 3.1, "kinetic_energy_and_motion": "O 86%; bends MoO₄ groups"}, {"frequency_cm-1": 304, "symmetry": "Ag", "allowed_in": "Raman", "gruneisen_parameter": 0.48, "slope_cm-1_per_GPa": 2.9, "kinetic_energy_and_motion": "O 90%; bends MoO₄ groups"}, {"frequency_cm-1": 306, "symmetry": "Au", "allowed_in": "infrared", "gruneisen_parameter": 0.28, "slope_cm-1_per_GPa": 1.7, "kinetic_energy_and_motion": "O 91%; bends MoO₄ groups"}, {"frequency_cm-1": 324, "symmetry": "Ag", "allowed_in": "Raman", "gruneisen_parameter": 0.43, "slope_cm-1_per_GPa": 2.8, "kinetic_energy_and_motion": "O 98%; bends MoO₄ groups"}, {"frequency_cm-1": 337, "symmetry": "Ag", "allowed_in": "Raman", "gruneisen_parameter": 0.51, "slope_cm-1_per_GPa": 3.4, "kinetic_energy_and_motion": "O 95%; bends MoO₄ groups"}, {"frequency_cm-1": 340, "symmetry": "Au", "allowed_in": "infrared", "gruneisen_parameter": 0.42, "slope_cm-1_per_GPa": 2.8, "kinetic_energy_and_motion": "O 91%; bends MoO₄ groups"}, {"frequency_cm-1": 353, "symmetry": "Ag", "allowed_in": "Raman", "gruneisen_parameter": 0.45, "slope_cm-1_per_GPa": 3.1, "kinetic_energy_and_motion": "O 92%; bends MoO₄ groups"}, {"frequency_cm-1": 362, "symmetry": "Au", "allowed_in": "infrared", "gruneisen_parameter": 0.48, "slope_cm-1_per_GPa": 3.4, "kinetic_energy_and_motion": "O 96%; bends MoO₄ groups"}, {"frequency_cm-1": 374, "symmetry": "Au", "allowed_in": "infrared", "gruneisen_parameter": 0.61, "slope_cm-1_per_GPa": 4.5, "kinetic_energy_and_motion": "O 93%; bends MoO₄ groups"}, {"frequency_cm-1": 380, "symmetry": "Au", "allowed_in": "infrared", "gruneisen_parameter": 0.54, "slope_cm-1_per_GPa": 4.0, "kinetic_energy_and_motion": "O 95%; bends MoO₄ groups"}, {"frequency_cm-1": 383, "symmetry": "Ag", "allowed_in": "Raman", "gruneisen_parameter": 0.66, "slope_cm-1_per_GPa": 5.0, "kinetic_energy_and_motion": "O 94%; bends MoO₄ groups"}, {"frequency_cm-1": 396, "symmetry": "Ag", "allowed_in": "Raman", "gruneisen_parameter": 0.46, "slope_cm-1_per_GPa": 3.6, "kinetic_energy_and_motion": "O 95%; bends MoO₄ groups"}, {"frequency_cm-1": 401, "symmetry": "Ag", "allowed_in": "Raman", "gruneisen_parameter": 0.64, "slope_cm-1_per_GPa": 5.1, "kinetic_energy_and_motion": "O 94%; bends MoO₄ groups"}, {"frequency_cm-1": 407, "symmetry": "Ag", "allowed_in": "Raman", "gruneisen_parameter": 0.6, "slope_cm-1_per_GPa": 4.8, "kinetic_energy_and_motion": "O 96%; bends MoO₄ groups"}, {"frequency_cm-1": 408, "symmetry": "Ag", "allowed_in": "Raman", "gruneisen_parameter": 0.75, "slope_cm-1_per_GPa": 6.0, "kinetic_energy_and_motion": "O 96%; bends MoO₄ groups"}, {"frequency_cm-1": 411, "symmetry": "Au", "allowed_in": "infrared", "gruneisen_parameter": 0.7, "slope_cm-1_per_GPa": 5.7, "kinetic_energy_and_motion": "O 94%; bends MoO₄ groups"}, {"frequency_cm-1": 420, "symmetry": "Au", "allowed_in": "infrared", "gruneisen_parameter": 0.49, "slope_cm-1_per_GPa": 4.0, "kinetic_energy_and_motion": "O 95%; bends MoO₄ groups"}, {"frequency_cm-1": 460, "symmetry": "Au", "allowed_in": "infrared", "gruneisen_parameter": 0.77, "slope_cm-1_per_GPa": 7.0, "kinetic_energy_and_motion": "O 98%; bends MoO₄ groups"}, {"frequency_cm-1": 684, "symmetry": "Au", "allowed_in": "infrared", "gruneisen_parameter": 0.18, "slope_cm-1_per_GPa": 2.4, "kinetic_energy_and_motion": "O 80%, Mo 20%; stretches Mo–O antisymmetrically"}, {"frequency_cm-1": 694, "symmetry": "Au", "allowed_in": "infrared", "gruneisen_parameter": 0.19, "slope_cm-1_per_GPa": 2.7, "kinetic_energy_and_motion": "O 80%, Mo 20%; stretches Mo–O antisymmetrically"}, {"frequency_cm-1": 719, "symmetry": "Ag", "allowed_in": "Raman", "gruneisen_parameter": 0.25, "slope_cm-1_per_GPa": 3.5, "kinetic_energy_and_motion": "O 82%, Mo 18%; stretches Mo–O antisymmetrically"}, {"frequency_cm-1": 728, "symmetry": "Ag", "allowed_in": "Raman", "gruneisen_parameter": 0.16, "slope_cm-1_per_GPa": 2.4, "kinetic_energy_and_motion": "O 82%, Mo 17%; stretches Mo–O antisymmetrically"}, {"frequency_cm-1": 765, "symmetry": "Au", "allowed_in": "infrared", "gruneisen_parameter": 0.13, "slope_cm-1_per_GPa": 2.0, "kinetic_energy_and_motion": "O 83%, Mo 17%; stretches Mo–O antisymmetrically"}, {"frequency_cm-1": 766, "symmetry": "Ag", "allowed_in": "Raman", "gruneisen_parameter": 0.28, "slope_cm-1_per_GPa": 4.3, "kinetic_energy_and_motion": "O 81%, Mo 19%; stretches Mo–O antisymmetrically"}, {"frequency_cm-1": 791, "symmetry": "Au", "allowed_in": "infrared", "gruneisen_parameter": 0.24, "slope_cm-1_per_GPa": 3.7, "kinetic_energy_and_motion": "O 83%, Mo 17%; stretches Mo–O antisymmetrically"}, {"frequency_cm-1": 810, "symmetry": "Ag", "allowed_in": "Raman", "gruneisen_parameter": 0.19, "slope_cm-1_per_GPa": 3.1, "kinetic_energy_and_motion": "O 84%, Mo 16%; stretches Mo–O antisymmetrically"}, {"frequency_cm-1": 852, "symmetry": "Au", "allowed_in": "infrared", "gruneisen_parameter": 0.14, "slope_cm-1_per_GPa": 2.3, "kinetic_energy_and_motion": "O 85%, Mo 15%; stretches Mo–O antisymmetrically"}, {"frequency_cm-1": 869, "symmetry": "Ag", "allowed_in": "Raman", "gruneisen_parameter": 0.14, "slope_cm-1_per_GPa": 2.5, "kinetic_energy_and_motion": "O 92%; stretches Mo–O"}, {"frequency_cm-1": 903, "symmetry": "Au", "allowed_in": "infrared", "gruneisen_parameter": -0.01, "slope_cm-1_per_GPa": -0.1, "kinetic_energy_and_motion": "O 81%, Mo 19%; stretches Mo–O antisymmetrically"}, {"frequency_cm-1": 910, "symmetry": "Ag", "allowed_in": "Raman", "gruneisen_parameter": 0.02, "slope_cm-1_per_GPa": 0.4, "kinetic_energy_and_motion": "O 81%, Mo 19%; stretches Mo–O antisymmetrically"}, {"frequency_cm-1": 940, "symmetry": "Au", "allowed_in": "infrared", "gruneisen_parameter": 0.08, "slope_cm-1_per_GPa": 1.4, "kinetic_energy_and_motion": "O 90%; stretches Mo–O"}, {"frequency_cm-1": 947, "symmetry": "Ag", "allowed_in": "Raman", "gruneisen_parameter": 0.12, "slope_cm-1_per_GPa": 2.2, "kinetic_energy_and_motion": "O 92%; stretches Mo–O"}, {"frequency_cm-1": 950, "symmetry": "Au", "allowed_in": "infrared", "gruneisen_parameter": 0.12, "slope_cm-1_per_GPa": 2.3, "kinetic_energy_and_motion": "O 94%; stretches Mo–O"}, {"frequency_cm-1": 973, "symmetry": "Ag", "allowed_in": "Raman", "gruneisen_parameter": 0.07, "slope_cm-1_per_GPa": 1.4, "kinetic_energy_and_motion": "O 86%; stretches Mo–O"}], "bulk_modulus_GPa": 51, "percent_change_of_axes_for_1_percent_of_volume": {"a": 0.27, "b": 0.27, "c": 0.44}}, "structure": {"cell": {"a": 5.286, "b": 6.914, "c": 10.677, "alpha": 93.98, "beta": 103, "gamma": 112.46}, "sites": [["K", "2i", 0.19, 0.3055, 0.0567], ["Gd", "2i", 0.3075, 0.1866, 0.4382], ["Mo", "2i", 0.0424, 0.4279, 0.6714], ["Mo", "2i", 0.4249, 0.0618, 0.7832], ["O", "2i", 0.0544, 0.3573, 0.306], ["O", "2i", 0.175, 0.0595, 0.6295], ["O", "2i", 0.2387, 0.4102, 0.8185], ["O", "2i", 0.2544, 1.0018, 0.9042], ["O", "2i", 0.2727, 0.8124, 0.4147], ["O", "2i", 0.2827, 0.4831, 0.5679], ["O", "2i", 0.2882, 0.6945, 0.1579], ["O", "2i", 0.4301, 0.1267, 0.2493]], "relaxed_in": "r²SCAN", "starting_structure": "a calculated one from the Materials Project"}, "ground_state": {"method": "r²SCAN", "program": "dft", "energy_above_hull_meV_per_atom": 0, "magnetic_order": "antiferromagnetic", "kind_of_order_is_decided_in_this_method": false}, "notes_on_the_results": {"notes": ["A separate calculation of its harmonic spectrum, by frozen waves, found no imaginary mode at its own wavevectors.", "The remaining notes are on the crystal's structure and ground state.", "The magnetic order is undecided, since the lowest states are too close to rank with confidence."]}, "run_times": {"this_property": ["r²SCAN relaxation in a fixed cell, 11 runs (24 atoms, 126 k-points, spin-polarised): from 1.9 min (3 steps) to 4.4 min (5 steps) on 16 vCPUs (AMD EPYC), summing to 32 min.", "r²SCAN finite-difference Γ-point phonons with their ground state, 3 runs (24 atoms, 30 k-points, spin-polarised): 19 to 49 min each on 16 vCPUs, summing to 1.9 h.", "Together these used 39 vCPU-hours."]}}